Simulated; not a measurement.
{"formula": "PbOsBr6", "space_group": "C2/c", "property": "refractive index and optical absorption", "method": {"name": "r²SCAN+rVV10 by independent particles, moved to HSE06's gap, without excitons, local fields, phonons or spin–orbit coupling", "program": "dft", "known_error": "We have no test on magnets, and in our tests on 54 other crystals with direct gaps over 1.2 eV, it missed the refractive index measured below the gap by 3% on average."}, "notes": ["Spin–orbit coupling, which is left out, may change the gap and this spectrum.", "The onsets share the error of HSE06's gap. In our one test on a magnet of a 4d or 5d metal HSE06's gap was about 2 eV wider than the measured one, and in 44 magnetic insulators of 3d metals it missed by 0.7 eV on average.", "The remaining notes are on the crystal's structure and ground state.", "Without a U, the gap in r²SCAN+rVV10 of a compound with moments on an open d shell can be several times too narrow.", "The magnetic orders were compared without spin–orbit coupling, which is strong on Os, and can change which is lowest.", "r²SCAN+rVV10 can choose the wrong magnetic order, or give one to a crystal that really has none."], "caution": "Some of these results are doubtful; see the notes after them.", "structure": {"cell": {"a": 9.954, "b": 8.431, "c": 11.024, "beta": 84.52}, "sites": [["Pb", "4e", 0, 0.0122, 0.25], ["Os", "4c", 0.25, 0.25, 0], ["Br", "8f", 0.0264, 0.332, 0.0894], ["Br", "8f", 0.1767, 0.2814, 0.7903], ["Br", "8f", 0.1786, 0.0337, 0.5033]], "relaxed_in": "r²SCAN+rVV10", "starting_structure": "a calculated one from the Alexandria database"}, "values": {"refractive_index_at_long_wavelengths": 2.52, "electronic_permittivity": 6.34, "refractive_index_at_589_nm": 2.97, "refractive_index_at_589_nm_by_polarisation": {"at 17° from c": 2.6, "along b": 2.82, "at 23° from a": 3.42}, "birefringence_at_long_wavelengths": 0.161, "birefringence_at_589_nm": 0.817, "abbe_number": null, "onset_of_direct_absorption_at_1_per_μm_eV": 1.57, "onset_above_band_gap_eV": 0.06, "onset_of_direct_absorption_at_10_per_μm_eV": 1.68, "direct_absorption_at_589_nm_per_μm": 8.7, "efficiency_of_an_ideal_solar_cell_0.5_μm_thick_by_direct_absorption_percent": 27.6}, "ground_state": {"method": "r²SCAN+rVV10", "program": "dft", "energy_above_hull_meV_per_atom": 6, "magnetic_order": "antiferromagnetic"}, "notes_on_the_results": {"notes": ["Every transition is moved up by 0.98 eV, which makes the least direct gap 1.52 eV, as in HSE06. That is also its band gap.", "The transition across r²SCAN+rVV10's least direct gap is forbidden or nearly so: its Kane energy 2|p|²/m is under 0.01 eV. The first transition at that point whose mean Kane energy is 1 eV or more lies 2.69 eV higher.", "The polarisations' onsets lie close together: their spread, from where one reaches 1 per μm to where all do, is 0.06 eV.", "Up to 9 eV, the mean ε₂, smoothed by 0.1 eV, has peaks of 2.4 at 1.7 eV, 4.7 at 2.3 eV, 4.5 at 2.9 eV and 6.9 at 5.9 eV.", "Light of 589 nm lies above the direct gap, so the index there is the real part of a complex one, which we haven't tested and which can change fast with the wavelength. The mean index doesn't rise from 656 nm to 486, where it is 2.58 and 2.47, so it has no Abbe number.", "Sunlight (AM1.5G) offers 28.5 mA/cm² above the band gap of 1.52 eV, of which a film 500 nm thick on a mirror, with no reflection at its front, absorbs 24.7. With only the radiative loss of a perfect absorber with that gap, a film's efficiency would be 27.6%. That is as uncertain as the absorption near the edge.", "The shift exceeds the gap that it corrects, so the strength of the absorption near the edge is uncertain. Where that absorption is strong, the index is uncertain too, even at long wavelengths. In a magnet one shift for all transitions is crude, and those within an ion's own shell, which colour many such crystals, are missing. With Pb, spin–orbit coupling could lower the edge by anything from almost nothing to about 1.2 eV, and no value from this spectrum is corrected for that. If p, d or f levels of Pb and Os form a band edge, spin–orbit coupling mixes them, which can brighten a weak or forbidden transition, though not one that parity forbids.", "The remaining notes are on the crystal's structure and ground state.", "The crystal's relaxation moved far from the starting structure.", "The ground state's band edges weren't searched for again with spin–orbit coupling, so its gap with that may be too wide."]}, "run_times": {"this_property": ["HSE06 single point with band energies (32 atoms, 8 k-points, bands at 4 k-points, spin-polarised): 83 s on 32 vCPUs (Intel Xeon).", "r²SCAN+rVV10 single point with independent-particle optics (32 atoms, 48 k-points, 24-point k-mesh for the optics, 326 bands, k·p interpolation between the k-points, spin-polarised): 3.1 min on 16 vCPUs (Intel Xeon).", "r²SCAN+rVV10 single point with independent-particle optics (32 atoms, 48 k-points, 1 k-point for the optics, 70 empty bands, spin-polarised): 1.8 min on 16 vCPUs (Intel Xeon).", "Together these used 2.0 vCPU-hours."]}}